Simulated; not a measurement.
{"film": "RhAl", "face": "RhAl(110)", "precursor": "Rh(CH2CHCH2)3", "co_reactants": ["Al(CH3)3"], "about": "A calculated cycle of thermal atomic layer deposition (ALD), in growth on one face of the film itself, so it says nothing of nucleation on another material. Its values are calculated, and use a measurement only where they say so. The precursor and the process may never have been tried, and volatility wasn't calculated. * marks an adsorbed species, (g) a gas and (s) a solid. Formulas show which atoms are joined, and no multiple bonds.", "caveat": "In rev-vdW-DF2's tests of this slab with Cl, CO and an adatom, a finer k-mesh than the energies' moved an energy of adsorption by up to 0.04 eV (2.3%), a wider cell (where the site was the same) by 0.009 eV (0.5%), and more held layers by 0.06 eV (3.7%), where the percentages are of those energies' mean size.", "series": ["Thermal ALD on RhAl(110) with Al(CH3)3, in which the metal's precursor changes", "Thermal ALD on RhAl(110) from Rh(CH2CHCH2)3, in which the co-reactant changes", "Thermal ALD from Rh(CH2CHCH2)3 and Al(CH3)3, in which the film or its face changes"], "conditions": "Rh(CH2CHCH2)3 at 10 Pa for 2 s, then Al(CH3)3 at 100 Pa for 10 s, each followed by 5 s in vacuum. Single Al(CH3)3 units are in equilibrium with larger molecules, which are taken to land as such units with no barrier.", "method": {"slab": "The slab was cut from the crystal at rev-vdW-DF2's lattice (a = 2.990 Å), and is 6.4 Å thick, with its lowest 50% of atoms held and Al and Rh outermost. In rev-vdW-DF2 it had the lowest surface energy of 8 endings of 5 low-index faces that aren't polar, each in its smallest cell, at chemical potentials midway between those of the film's equilibria with its two neighbouring solids.", "dft": "Plane-wave PAW DFT in our DFT code. Each adsorbed fragment and each step was calculated alone on a slab about 11 to 14 Å wide. Learned potentials proposed poses and paths, and rev-vdW-DF2 gave the structures and the adsorbates' harmonic vibrations. r²SCAN+rVV10, optB88-vdW and RPBE are single points on those. optB88-vdW is close kin to rev-vdW-DF2, so their agreement shows little. RPBE has no dispersion, and can leave a molecule unbound on those structures, which acts as a false barrier to its landing, so its kinetics means little for bulky precursors.", "network": "The steps were listed by rule: the loss of each ligand, the scissions of small fragments, chosen transfers of H and of ligands, and the ways to volatile products. A step outside that list may be faster. A metal complex or silane that any of our cycles doses is taken only in the pose in which it lands, even where a step makes it on the face. Some have a form that is lower by 0.2 to about 2 eV, so such a step can be far too slow. A larger ligand breaks down only by the one or two routes that a rough search with the learned potential PET-MAD found easiest, and takes H in one order. That choice matters: for one Ru precursor, adding other cycles' carbon fragments cut the growth 7 to 600 times, and the precursor's own deposition thousands of times. The co-reactant by itself runs on all this cycle's steps, which depend on the precursor's ligands, so its own deposit, and whether growth counts as self-limited, can differ greatly between cycles on one face.", "rates": "Harmonic transition-state theory, on the adsorbates' own modes less a saddle's lowest, with those under 50 cm⁻¹ raised to that, and ideal gases with their full entropy. There's no tunnelling, and equivalent paths count once. Diffusion and a molecule's landing in its adsorbed state are assumed to have no barrier. An atom joins or leaves a solid, with no barrier, as a bare adatom. On a flat face a lone one usually lies well above the solid, so the last ligand may leave more easily at a real step or island. A metal atom can also do so with one of the face's O, as at a kink, and in a further run with one halogen. Either can give etching, which may or may not be real. Where DFT's layers of a compound film's own elements, or of Al or Zn, gather into islands, atoms also pass straight between those and the solids, which can speed etching as well as growth, though a step's values are a lone adatom's. Other atoms first have to leave theirs.", "simulation": "Our own mean-field rate equations, with 15 sites a nm² and nothing fitted to measurements, ran from the clean face for up to 100 cycles. Residues can go on building up for thousands, so even a growth that isn't marked as still changing may later fall, or stop. By-products never return, one with a metal, Si or B but no C or H leaves no faster than its vapour pressure in that functional allows (where it isn't also a reactant, and the calculated solids and 100 Pa of O2 can make it up; RPBE's is often many powers of ten above the others', and can give false etching), and the face keeps its structure. In a cycle, residues stay on top and block the face, and a solid that their chemical potentials favour is only noted. The precursor was also run by itself, on the steps that all its cycles on this face share, and once more with its metal's carbides, nitrides, oxides and phosphides free to grow and one atomic layer of the film within reach. Any carbon of its own can also become graphite, with no barrier, in a third such run, and in no other. In those three its own O, and its N except on a nitride, are crowded as its other fragments are. No other solid has a surface of its own, so the model can miss the growth of an oxide that ends a real window. The cycles ended sooner only where they repeated exactly, or were very slow to integrate. Any others are marked as still changing if their deposit varied by over 5% plus 0.005 atoms a nm² in the last 30, unless they swing. A swing's mean can depend on the time steps. The metal and each calculated compound of the film's two elements can grow, with no barrier to nucleation or to mixing, though a bare metal atom reaches a compound only through its pure solid, and one atomic layer of the earlier film can react in each cycle, or in the whole of a reactant's run by itself. Many windows rest on that depth. Bare foreign adatoms that are under 1e-20 a site name no solid, unless the face also holds islands of them, or bare carbon chains.", "crowding": "A fragment's binding weakens as in DFT's layers of it, or of one with the same two or more atoms other than H, and steeply beyond the densest, which a small cell can make too sharp for a large ligand. Any other, and NH3, is raised by the layer's spreading pressure times its van der Waals footprint, and if it's volatile by at most its binding. Any attraction in DFT's layers is left out, unless single atoms gather into islands. A gas with a calculated vapour pressure counts as volatile above 1e-4 Pa, a sharp switch that can itself start or stop the growth. Only this cycle's own layers lend their curves, so another cycle on this face may crowd the same fragment differently. A molecule that may lie on top of the layer takes almost no room, so one that evaporates slowly can pile up past a layer. A metal complex's saddle is raised as its reactants are, and any other by the mean of its two sides. There are no hydrogen bonds between unlike species, so NH3 and H2O are hindered too much. In 5678 of our rev-vdW-DF2 calculations of a fragment or a saddle in a layer of another, made after this rule was chosen, the mean rise was 0.52 eV, and 0.80 eV by this rule, whose mean error was 0.50 eV (77% of the rises' mean size). 40% of those layers were of O, CO, Cl or F, and 75% on pure metals. A full layer can jam, since a step's products need their whole size in it, which can give a false lack of growth. Growth can be very sensitive to those sizes: making one residue 7% smaller cut one cycle's a hundredfold, and giving fragments that differ only in H their own sizes, in place of one, moved some onsets by over 200 K, in several functionals alike. The model also assumes that H crowds only H, that bare metal atoms crowd only each other, that a co-reactant's own O, N, halogen, Si, B, Al or Zn species crowd only each other (but for O beside a halide or oxide precursor), and that all the rest crowd each other. In DFT's layers those groups do crowd each other. The assumption stands in for a real layer's defects and for reactions on top of it, so the groups' amounts can add up to more than a real face holds. One further run has a single group. Where a layer was calculated in two cells, and its lone fragment binds more strongly in the wider one than in the narrower, that gain is left out, as is any smaller repulsion."}, "checks_against_measurements": ["This model missed our pass mark against published processes (70% of each outcome right, and temperatures within 50 K, better than guessing their median and 75% in order). So did an earlier version, whose cases guided its changes. It ran at its own doses, on flat faces, and is fitted to no case, but wasn't built blind to any. Growth counted, self-limited or not, at any temperature that the paper tried, unless one foreign solid stayed favoured. The figures are rev-vdW-DF2's. Its new cases are too few for a pass. Of 6 processes that grew the metal, it grew it in 3, but all of those are just old cases with one more dose. In 6 that grew an oxide or a nitride, it grew no metal, but nothing else either. For 7 precursors, its temperatures of decomposition were a mean 219 K from the published ones (42% of the absolute temperature; +162 K with its sign), or 120 K (23%; +40 K) if their carbon can become graphite, against 85 K for guessing their median. Many of the published ones are only upper bounds, and one is disputed. On the old cases, which are no test of the changes, it grew the metal in 19 of the 24 that did (RPBE in 4, and rev-vdW-DF2 in 2 if every adsorbate crowds every other), and wrongly in 3 of the 11 that didn't. It was off by 78 K (16%; +58 K) in 18 lowest reported temperatures of growth, against 47 K for guessing, and by 267 K (50%; +255 K) in 8 of decomposition, or 126 K (24%; +37 K) with graphite, against 86 K. Temperatures outside 50 to 650 °C count as those ends, and without graphite 9 of the 15 precursors didn't decompose below 650 °C. Most of the processes that grew the metal burn the ligands of Ru, Rh or Ir, and none confirms the model's growth from a chloride, or of a silicide or an aluminide.", "Against the tabulated enthalpies of 26 whole reactions of 12 precursors (halides, carbonyls and RuO₄), for each molecule of precursor, the mean absolute error was 1.57 eV (47% of the mean size) in rev-vdW-DF2, 1.59 (47%) in r²SCAN+rVV10, 1.94 (57%) in optB88-vdW and 1.76 (52%) in RPBE. Every one was too far uphill in every method, so the methods' spread doesn't show this error. VASP repeated three of them in all but RPBE, and was a further 0.05 to 0.36 eV uphill (2% to 13% of the error). In rev-vdW-DF2, 93 differences between them of over 0.3 eV (5.1 on average) were 15% off, and 95% had the right sign. So rev-vdW-DF2 missed our pass mark (0.5 eV and 15%). For 3 that burn two precursors' ligands, the mean absolute error was 5.53 eV (8.9% of the mean size) in rev-vdW-DF2, 4.46 (7.1%) in r²SCAN+rVV10, 5.67 (9.1%) in optB88-vdW and 4.88 (7.8%) in RPBE. So rev-vdW-DF2 missed our pass mark (the same).", "Against 15 barriers of small molecules on Ru, Rh, Ir and NiAl, derived from measurements (three are those of functionals that match molecular beams, one of them RPBE), the mean absolute error was 0.41 eV (46% of the mean size) in rev-vdW-DF2, 0.50 (55%) in r²SCAN+rVV10, 0.35 (39%) in optB88-vdW and 0.16 (18%) in RPBE. On average rev-vdW-DF2 put the 7 from the gas 0.56 eV (77%) too low, the 5 splittings on the surface 0.29 eV (31%) too low and the 3 recombinations 0.28 eV (22%) too high. In rev-vdW-DF2, 29 differences between them of over 0.2 eV (0.87 on average) were 58% off, and 86% had the right sign. So rev-vdW-DF2 missed our pass mark (0.2 eV and 25%, with differences under 50% off and 85% right in sign). RPBE met it. Trends between faces are barely tested. No measured case had a halogen, a precursor or a large ligand, or was on Mo or a silicide.", "Against 9 binding energies of H, O and small molecules on Ru, Rh and Ir, derived from measurements, the mean absolute error was 0.33 eV (29% of the mean size) in rev-vdW-DF2, 0.49 (43%) in r²SCAN+rVV10, 0.33 (29%) in optB88-vdW and 0.29 (25%) in RPBE. In rev-vdW-DF2, all of them were too strong. RPBE's error is mostly that of NH₃ and two alkanes, which it binds too weakly or not at all. In rev-vdW-DF2, 7 differences between them of over 0.2 eV (0.61 on average) were 25% off, and 100% had the right sign. So rev-vdW-DF2 missed our pass mark (0.2 eV and 25%, with differences under 50% off and 85% right in sign). Trends between faces are barely tested. No measured case had a halogen, a precursor or a large ligand, or was on Mo or a compound."], "this_network": {"fragments": 38, "steps": {"with a saddle": 53, "with no saddle on their lowest proposed path": 1, "with an estimated top": 2}, "layers": 10}, "how_steps_are_given": "Each functional's list is the reaction energy and the barrier (electronic, in eV), and log10 of the rate constant per second at 200, 300 and 400 °C. All are for the bare face, and count from reactants that lie apart, so crowding changes them. A rate is the constant times each reactant's coverage, and a landing's is for one site at its dose's pressure. The bonds and the prefactor are rev-vdW-DF2's, and the prefactor goes with the electronic barrier at 300 °C. The lists of fastest steps rank only scissions, chosen transfers and desorption, and not additions or most other reverse steps, which may be faster.", "cycle": {"simulation": "rev-vdW-DF2's at 400 °C", "outcome": "the cycles deposit an excess of the co-reactant's metal, with solid C favoured; the co-reactant by itself, from the clean face, goes on depositing its own metal", "route": "A closed route for one unit of film, which doesn't run at any useful rate. It's pieced together from the commonest steps in any of that simulation's cycles, with a preference for taking up a co-reactant and for ordinary by-products.", "net": {"reaction": "Rh(CH2CHCH2)3(g) + Al(CH3)3(g) → RhAl(s) + 5/2 CH3CHCH2(g) + 9/4 C2H4(g)", "electronic energy, and free energy at 200, 300 and 400 °C with each gas at 1 bar, in eV": {"rev-vdW-DF2": [-2.21, -4.17, -4.56, -4.95], "r²SCAN+rVV10": [-2.17, -4.13, -4.53, -4.91], "optB88-vdW": [-2.12, -4.08, -4.48, -4.86], "RPBE": [-2.68, -4.63, -5.03, -5.42]}, "agreement": "The functionals agree on the sign at 300 °C, where they differ by up to 0.55 eV, or 12% of its mean size.", "by_other_methods": {"about": "Enthalpy at 298 K, partly from measurement. The gases and the solid's free atoms are in each method, in Gaussians, with rev-vdW-DF2's vibrations. The atoms condense by their elements' measured enthalpies of sublimation (CRC Handbook, 2000), and a compound forms from its elements in rev-vdW-DF2. It has no spin–orbit coupling, whose lowering of a heavy atom would put deposition further downhill. No rate or simulation uses it. Against the tabulated enthalpies of 12 reductions of gaseous halides and oxides by H₂, the mean absolute error was 0.46 eV (20% of the mean size) in ωB97M-V, 0.55 (23%) in ωB97M(2) and 0.35 (15%) in CCSD(T). So ωB97M-V missed our pass mark (0.5 eV and 15%). On the 26 reactions by which the slabs' methods were checked, the mean absolute error was 0.72 eV (21% of the mean size) in ωB97M-V, 0.85 (25%) in ωB97M(2) and 0.32 (9.4%) in CCSD(T). On the 3 that burn ligands, the mean absolute error was 1.68 eV (2.7% of the mean size) in ωB97M-V, 1.68 (2.7%) in ωB97M(2) and 0.32 (2.1%) in CCSD(T) (on the 1 that gave a value). No scored case had Rh or Ir.", "enthalpy_at_25_°C_eV": {"CCSD(T)": -2.39, "ωB97M-V": -2.75, "ωB97M(2)": -2.0}}}, "doses": [{"dose": "Rh(CH2CHCH2)3", "sum": "Rh(CH2CHCH2)3(g) + Al* → RhAl(s) + 5/2 CH3CHCH2(g) + 3/4 C2*", "steps": [{"step": "Rh(CH2CHCH2)3(g) → Rh(CH2CHCH2)3*", "rev-vdW-DF2": [-0.8, 0.0, 3.7, 3.7, 3.7], "r²SCAN+rVV10": [-1.04, 0.0, 3.7, 3.7, 3.7], "optB88-vdW": [-0.82, 0.0, 3.7, 3.7, 3.7], "RPBE": [0.41, 0.41, -5.4, -4.5, -3.8]}, {"step": "Rh(CH2CHCH2)3* → Rh(CH2CHCH2)2* + CH2CHCH2*", "note": "Its top isn't a converged saddle, but is held where a learned potential's was.", "rev-vdW-DF2": [-2.44, 0.78, 5.4, 6.7, 7.6], "r²SCAN+rVV10": [-2.65, 0.84, 4.7, 6.2, 7.2], "optB88-vdW": [-2.25, 0.78, 5.4, 6.7, 7.7], "RPBE": [-1.52, 0.87, 4.4, 5.9, 7.0], "log10_prefactor": 13.6}, {"step": "Rh(CH2CHCH2)2* → Rh(CH2CHCH2)* + CH2CHCH2*", "rev-vdW-DF2": [0.09, 0.68, 6.6, 7.9, 8.9], "r²SCAN+rVV10": [0.16, 0.77, 5.6, 7.1, 8.2], "optB88-vdW": [-0.01, 0.51, 8.4, 9.4, 10.1], "RPBE": [-0.31, 0.38, 9.8, 10.6, 11.1], "bonds_at_the_saddle": "Rh–C 3.97 Å", "log10_prefactor": 13.9}, {"step": "Rh(CH2CHCH2)* → Rh* + CH2CHCH2*", "times": "1/2", "note": "Its top is the highest of several saddles.", "rev-vdW-DF2": [0.28, 1.02, 2.6, 4.4, 5.7], "r²SCAN+rVV10": [0.32, 1.06, 2.2, 4.1, 5.4], "optB88-vdW": [0.31, 1.02, 2.7, 4.4, 5.7], "RPBE": [0.49, 1.31, -0.5, 1.9, 3.5], "bonds_at_the_saddle": "Rh–C 3.11 Å", "log10_prefactor": 13.4}, {"step": "Rh(CH2CHCH2)* → Rh(CH2CHCH)* + H*", "times": "1/2", "rev-vdW-DF2": [0.13, 0.71, 6.4, 7.5, 8.2], "r²SCAN+rVV10": [0.11, 0.67, 6.8, 7.8, 8.5], "optB88-vdW": [0.28, 0.87, 4.7, 6.1, 7.0], "RPBE": [0.54, 1.02, 3.1, 4.7, 5.8], "bonds_at_the_saddle": "C–H 1.68 Å", "log10_prefactor": 13.7}, {"step": "Rh(CH2CHCH)* → Rh* + CH2CHCH*", "times": "1/2", "rev-vdW-DF2": [0.7, 0.94, 3.5, 5.2, 6.5], "r²SCAN+rVV10": [0.66, 0.96, 3.3, 5.1, 6.3], "optB88-vdW": [0.64, 0.87, 4.3, 5.9, 7.0], "RPBE": [0.62, 0.9, 4.0, 5.6, 6.8], "bonds_at_the_saddle": "Rh–C 2.92 Å", "log10_prefactor": 13.5}, {"step": "CH2CHCH* → CHCHCH* + H*", "times": "1/2", "rev-vdW-DF2": [0.03, 0.56, 8.2, 9.1, 9.7], "r²SCAN+rVV10": [0.0, 0.57, 8.1, 9.0, 9.6], "optB88-vdW": [0.09, 0.58, 8.0, 8.8, 9.5], "RPBE": [0.14, 0.65, 7.2, 8.2, 9.0], "bonds_at_the_saddle": "C–H 1.70 Å", "log10_prefactor": 14.0}, {"step": "CHCHCH* → C2H2* + CH*", "times": "1/2", "rev-vdW-DF2": [0.15, 1.21, 1.1, 3.2, 4.7], "r²SCAN+rVV10": [0.02, 1.29, 0.2, 2.5, 4.1], "optB88-vdW": [0.13, 1.18, 1.4, 3.5, 4.9], "RPBE": [0.21, 1.29, 0.2, 2.5, 4.1], "bonds_at_the_saddle": "C–C 2.36 Å", "log10_prefactor": 13.8}, {"step": "2 CH* → C2H2*", "times": "1/4", "rev-vdW-DF2": [-1.41, 0.62, 6.2, 7.4, 8.2], "r²SCAN+rVV10": [-1.43, 0.71, 5.2, 6.5, 7.5], "optB88-vdW": [-1.29, 0.72, 5.1, 6.4, 7.4], "RPBE": [-1.54, 0.56, 6.8, 7.9, 8.6], "bonds_at_the_saddle": "C–C 2.29 Å", "log10_prefactor": 12.8}, {"step": "C2H2* → CHC* + H*", "times": "3/4", "rev-vdW-DF2": [0.45, 1.49, -0.3, 2.3, 4.1], "r²SCAN+rVV10": [0.45, 1.56, -1.1, 1.6, 3.5], "optB88-vdW": [0.48, 1.54, -0.9, 1.8, 3.7], "RPBE": [0.56, 1.53, -0.7, 1.9, 3.8], "bonds_at_the_saddle": "C–H 1.58 Å", "log10_prefactor": 15.4}, {"step": "CHC* → C2* + H*", "times": "3/4", "rev-vdW-DF2": [0.17, 1.2, 1.5, 3.6, 5.1], "r²SCAN+rVV10": [0.06, 1.19, 1.7, 3.7, 5.1], "optB88-vdW": [0.21, 1.26, 0.9, 3.1, 4.6], "RPBE": [1.27, 0.8, 3.0, 4.6], "bonds_at_the_saddle": "C–H 1.57 Å", "log10_prefactor": 14.2}, {"step": "CH2CHCH2* + H* → CH3CHCH2*", "times": "5/2", "rev-vdW-DF2": [0.12, 0.78, 4.6, 6.1, 7.2], "r²SCAN+rVV10": [0.17, 0.81, 4.3, 5.9, 7.0], "optB88-vdW": [0.03, 0.81, 4.3, 5.9, 7.0], "RPBE": [-0.07, 0.76, 4.9, 6.3, 7.4], "bonds_at_the_saddle": "C–H 1.55 Å", "log10_prefactor": 13.0}, {"step": "CH3CHCH2* → CH3CHCH2(g)", "times": "5/2", "rev-vdW-DF2": [1.03, 1.03, 6.9, 8.6, 9.8], "r²SCAN+rVV10": [1.19, 1.19, 5.1, 7.2, 8.6], "optB88-vdW": [0.98, 0.98, 7.4, 9.0, 10.2], "RPBE": [0.2, 0.2, 13.0, 13.1, 13.1], "log10_prefactor": 17.7}, {"step": "Rh* → Rh(s)", "reaction_energy_eV": {"rev-vdW-DF2": -1.04, "r²SCAN+rVV10": -1.07, "optB88-vdW": -0.93, "RPBE": -0.76}}, {"step": "Rh(s) + Al* → RhAl(s)", "reaction_energy_eV": {"rev-vdW-DF2": -1.54, "r²SCAN+rVV10": -1.76, "optB88-vdW": -1.51, "RPBE": -1.76}}]}, {"dose": "Al(CH3)3", "sum": "Al(CH3)3(g) + 3/4 C2* → Al* + 9/4 C2H4(g)", "steps": [{"step": "Al(CH3)3(g) → Al(CH3)3*", "rev-vdW-DF2": [-1.47, 0.0, 5.0, 4.9, 4.9], "r²SCAN+rVV10": [-1.67, 0.0, 5.0, 4.9, 4.9], "optB88-vdW": [-1.43, 0.0, 5.0, 4.9, 4.9], "RPBE": [-0.42, 0.0, 3.9, 3.4, 3.0]}, {"step": "Al(CH3)3* → Al(CH3)2* + CH3*", "rev-vdW-DF2": [-0.13, 0.0, 13.0, 13.1, 13.1], "r²SCAN+rVV10": [-0.29, 0.0, 13.0, 13.1, 13.1], "optB88-vdW": [-0.01, 0.03, 12.8, 12.8, 12.8], "RPBE": [-0.05, 0.02, 12.9, 12.9, 12.9], "bonds_at_the_saddle": "Al–C 3.10 Å", "log10_prefactor": 13.1}, {"step": "Al(CH3)2* → Al(CH3)* + CH3*", "rev-vdW-DF2": [-0.3, 10.3, 10.7, 11.0], "r²SCAN+rVV10": [-0.35, 0.29, 9.8, 10.3, 10.7], "optB88-vdW": [0.2, 10.8, 11.2, 11.4], "RPBE": [-0.24, 10.3, 10.7, 11.0], "bonds_at_the_saddle": "Al–C 2.70 Å", "log10_prefactor": 12.9}, {"step": "Al(CH3)* → Al* + CH3*", "rev-vdW-DF2": [0.88, 1.46, -3.0, -0.4, 1.5], "r²SCAN+rVV10": [0.9, 1.58, -4.3, -1.4, 0.6], "optB88-vdW": [0.97, 1.47, -3.1, -0.4, 1.4], "RPBE": [1.29, 1.79, -6.5, -3.2, -0.9], "bonds_at_the_saddle": "Al–C 2.71 Å", "log10_prefactor": 12.5}, {"step": "CH3* → CH2* + H*", "times": "3", "rev-vdW-DF2": [0.26, 0.64, 7.1, 8.1, 8.9], "r²SCAN+rVV10": [0.29, 0.7, 6.5, 7.6, 8.4], "optB88-vdW": [0.32, 0.71, 6.4, 7.5, 8.4], "RPBE": [0.34, 0.7, 6.5, 7.7, 8.5], "bonds_at_the_saddle": "C–H 1.73 Å", "log10_prefactor": 13.8}, {"step": "C2* + H* → CHC*", "times": "3/4", "rev-vdW-DF2": [-0.17, 1.03, 2.5, 4.4, 5.8], "r²SCAN+rVV10": [-0.06, 1.13, 1.4, 3.5, 5.0], "optB88-vdW": [-0.21, 1.05, 2.2, 4.2, 5.6], "RPBE": [1.02, 2.5, 4.4, 5.8], "bonds_at_the_saddle": "C–H 1.57 Å", "log10_prefactor": 13.4}, {"step": "CHC* + H* → CH2C*", "times": "3/4", "rev-vdW-DF2": [0.06, 1.02, 2.1, 4.0, 5.4], "r²SCAN+rVV10": [0.22, 1.08, 1.5, 3.6, 5.0], "optB88-vdW": [-0.02, 1.03, 2.0, 4.0, 5.3], "RPBE": [-0.03, 1.02, 2.1, 4.1, 5.4], "bonds_at_the_saddle": "C–H 1.51 Å", "log10_prefactor": 13.0}, {"step": "CH2C* + H* → CH2CH*", "times": "3/4", "rev-vdW-DF2": [-0.13, 0.38, 8.8, 9.6, 10.1], "r²SCAN+rVV10": [-0.15, 0.38, 8.8, 9.5, 10.1], "optB88-vdW": [-0.12, 0.38, 8.8, 9.6, 10.1], "RPBE": [0.38, 8.8, 9.6, 10.1], "bonds_at_the_saddle": "C–H 1.71 Å", "log10_prefactor": 12.9}, {"step": "CH2CH* + H* → C2H4*", "times": "3/4", "rev-vdW-DF2": [-0.27, 0.45, 8.0, 8.9, 9.6], "r²SCAN+rVV10": [-0.22, 0.49, 7.6, 8.6, 9.3], "optB88-vdW": [-0.37, 0.46, 7.9, 8.8, 9.5], "RPBE": [-0.41, 0.45, 8.1, 9.0, 9.6], "bonds_at_the_saddle": "C–H 1.71 Å", "log10_prefactor": 12.9}, {"step": "2 CH2* → C2H4*", "times": "3/2", "rev-vdW-DF2": [-1.31, 0.59, 6.2, 7.4, 8.2], "r²SCAN+rVV10": [-1.33, 0.62, 5.9, 7.2, 8.0], "optB88-vdW": [-1.39, 0.59, 6.3, 7.5, 8.3], "RPBE": [-1.47, 0.6, 6.2, 7.4, 8.2], "bonds_at_the_saddle": "C–C 2.10 Å", "log10_prefactor": 12.6}, {"step": "C2H4* → C2H4(g)", "times": "9/4", "rev-vdW-DF2": [1.1, 1.1, 5.1, 6.9, 8.2], "r²SCAN+rVV10": [1.27, 1.27, 3.3, 5.5, 7.0], "optB88-vdW": [1.03, 1.03, 5.8, 7.6, 8.8], "RPBE": [0.45, 0.45, 12.0, 12.7, 13.1], "log10_prefactor": 16.6}]}]}, "competing_reactions": {"fastest_steps_of_each_reactant_and_ligand": {"Rh(CH2CHCH2)3*": [{"step": "Rh(CH2CHCH2)3* → Rh(CH2CHCH2)3(g)", "rev-vdW-DF2": [0.8, 0.8, 9.3, 10.7, 11.6], "r²SCAN+rVV10": [1.04, 1.04, 6.7, 8.6, 9.8], "optB88-vdW": [0.82, 0.82, 9.2, 10.6, 11.5], "RPBE": [-0.41, 0.0, 13.0, 13.1, 13.1], "log10_prefactor": 17.7}, {"step": "Rh(CH2CHCH2)3* → Rh(CH2CHCH2)2(CH2CHCH)* + H*", "rev-vdW-DF2": [-1.66, 0.57, 8.0, 8.9, 9.5], "r²SCAN+rVV10": [-1.82, 0.59, 7.7, 8.6, 9.3], "optB88-vdW": [-1.44, 0.61, 7.6, 8.5, 9.2], "RPBE": [-0.46, 0.71, 6.4, 7.6, 8.4], "bonds_at_the_saddle": "C–H 1.62 Å", "log10_prefactor": 13.9}, {"step": "Rh(CH2CHCH2)3* → Rh(CH2CHCH2)2* + CH2CHCH2*", "values": "as above"}], "Al(CH3)3*": [{"step": "Al(CH3)3* → Al(CH3)2* + CH3*", "values": "as above"}, {"step": "Al(CH3)3* → Al(CH3)3(g)", "rev-vdW-DF2": [1.47, 1.47, 2.9, 5.4, 7.2], "r²SCAN+rVV10": [1.67, 1.67, 0.7, 3.7, 5.7], "optB88-vdW": [1.43, 1.43, 3.3, 5.8, 7.5], "RPBE": [0.42, 0.42, 13.0, 13.1, 13.1], "log10_prefactor": 18.3}], "CH2CHCH2*": [{"step": "CH2CHCH2* → CH2CHCH* + H*", "rev-vdW-DF2": [0.54, 1.05, 3.1, 4.8, 6.0], "r²SCAN+rVV10": [0.45, 1.0, 3.7, 5.3, 6.4], "optB88-vdW": [0.61, 1.13, 2.3, 4.1, 5.4], "RPBE": [0.67, 1.18, 1.8, 3.7, 5.1], "bonds_at_the_saddle": "C–H 1.65 Å", "log10_prefactor": 14.1}], "CH3*": [{"step": "CH3* → CH2* + H*", "values": "as above"}, {"step": "CH3* → CH3(g)", "rev-vdW-DF2": [1.93, 1.93, -3.2, 0.2, 2.5], "r²SCAN+rVV10": [1.9, 1.9, -2.9, 0.4, 2.7], "optB88-vdW": [1.83, 1.83, -2.2, 1.0, 3.3], "RPBE": [1.36, 1.36, 2.9, 5.2, 6.8], "log10_prefactor": 17.1}]}, "the_precursor_alone": {"about": "One dose and purge of the precursor on the clean face at 400 °C, in rev-vdW-DF2's simulation.", "gases_given_off_less_taken_up_per_nm2": {"H2(g)": 6.4, "Rh(CH2CHCH2)3(g)": -0.98, "C2H2(g)": 0.15}, "left_on_each_nm2": {"C2*": 3.5, "CH2CCH*": 0.52, "Rh*": 0.42}, "one_of_its_routes": "Rh(CH2CHCH2)3(g) → Rh(s) + 3 CH2CCH* + 3 H2(g)", "steps": [{"step": "Rh(CH2CHCH2)3(g) → Rh(CH2CHCH2)3*", "values": "as above"}, {"step": "Rh(CH2CHCH2)3* → Rh(CH2CHCH2)2(CH2CHCH)* + H*", "values": "as above"}, {"step": "Rh(CH2CHCH2)2(CH2CHCH)* → Rh(CH2CHCH2)2* + CH2CHCH*", "rev-vdW-DF2": [-0.23, 0.5, 9.0, 9.9, 10.5], "r²SCAN+rVV10": [-0.38, 0.36, 10.5, 11.1, 11.6], "optB88-vdW": [-0.2, 0.48, 9.3, 10.1, 10.7], "RPBE": [-0.38, 0.4, 10.2, 10.9, 11.3], "bonds_at_the_saddle": "Rh–C 2.98 Å", "log10_prefactor": 14.3}, {"step": "Rh(CH2CHCH2)2* → Rh(CH2CHCH2)(CH2CHCH)* + H*", "rev-vdW-DF2": [-0.48, 0.44, 9.4, 10.1, 10.6], "r²SCAN+rVV10": [-0.5, 0.44, 9.3, 10.0, 10.5], "optB88-vdW": [-0.47, 0.46, 9.1, 9.8, 10.3], "RPBE": [-0.55, 0.36, 10.1, 10.7, 11.1], "bonds_at_the_saddle": "C–H 1.56 Å", "log10_prefactor": 13.9}, {"step": "Rh(CH2CHCH2)(CH2CHCH)* → Rh(CH2CHCH2)* + CH2CHCH*", "note": "Its lowest proposed path had no saddle. Any further barrier is the height of a pose on that path over the lowest one.", "rev-vdW-DF2": [1.11, 1.5, 3.5, 5.0], "r²SCAN+rVV10": [1.1, 1.12, 1.7, 3.7, 5.2], "optB88-vdW": [1.07, 1.11, 1.9, 3.8, 5.2], "RPBE": [0.91, 1.01, 2.9, 4.7, 6.0], "log10_prefactor": 13.6}, {"step": "Rh(CH2CHCH2)* → Rh(CH2CHCH)* + H*", "values": "as above"}, {"step": "Rh(CH2CHCH)* → Rh* + CH2CHCH*", "values": "as above"}, {"step": "CH2CHCH* → CH2CCH* + H*", "times": "3", "rev-vdW-DF2": [-0.43, 0.82, 5.6, 6.9, 7.9], "r²SCAN+rVV10": [-0.51, 0.85, 5.4, 6.7, 7.6], "optB88-vdW": [-0.33, 0.89, 4.9, 6.3, 7.3], "RPBE": [-0.35, 0.94, 4.4, 5.9, 7.0], "bonds_at_the_saddle": "C–H 1.49 Å", "log10_prefactor": 14.1}, {"step": "2 H* → H2*", "times": "3", "rev-vdW-DF2": [0.47, 0.48, 7.8, 8.9, 9.7], "r²SCAN+rVV10": [0.49, 0.49, 7.6, 8.8, 9.6], "optB88-vdW": [0.45, 0.48, 8.0, 9.1, 9.9], "RPBE": [0.43, 0.45, 8.3, 9.3, 10.0], "bonds_at_the_saddle": "H–H 1.18 Å", "log10_prefactor": 13.2}, {"step": "H2* → H2(g)", "times": "3", "rev-vdW-DF2": [0.52, 0.52, 9.4, 10.3, 10.9], "r²SCAN+rVV10": [0.71, 0.71, 7.3, 8.5, 9.4], "optB88-vdW": [0.41, 0.41, 10.5, 11.2, 11.6], "RPBE": [0.3, 0.3, 11.7, 12.1, 12.5], "log10_prefactor": 14.8}, {"step": "Rh* → Rh(s)", "values": "as above"}]}, "by_thermodynamics": {"about": "Each reactant's most favourable overall reaction by itself or with the film, whatever its rate, among the calculated solids and this network's gases, by rev-vdW-DF2's free energy at 300 °C.", "Rh(CH2CHCH2)3": {"reaction": "Rh(CH2CHCH2)3(g) → Rh(s) + 21/4 C(s) + 15/4 CH4(g)", "electronic energy, and free energy at 200, 300 and 400 °C with each gas at 1 bar, in eV": {"rev-vdW-DF2": [-5.27, -6.95, -7.27, -7.58], "r²SCAN+rVV10": [-5.4, -7.09, -7.41, -7.71], "optB88-vdW": [-5.31, -6.99, -7.31, -7.62], "RPBE": [-4.77, -6.46, -6.78, -7.08]}, "agreement": "The functionals agree on the sign at 300 °C, where they differ by up to 0.63 eV, or 9% of its mean size."}, "Al(CH3)3": {"reaction": "Al(CH3)3(g) → 1/4 Al4C3(s) + 9/4 CH4(g)", "electronic energy, and free energy at 200, 300 and 400 °C with each gas at 1 bar, in eV": {"rev-vdW-DF2": [-1.58, -1.92, -1.98, -2.05], "r²SCAN+rVV10": [-1.71, -2.04, -2.11, -2.17], "optB88-vdW": [-1.54, -1.87, -1.94, -2.01], "RPBE": [-1.28, -1.62, -1.69, -1.75]}, "agreement": "The functionals agree on the sign at 300 °C, where they differ by up to 0.42 eV, or 22% of its mean size."}}, "decomposition_in_the_gas": {"method": "Single points in Gaussian bases in our DFT code, on PBE0-D3(BJ) structures, for the single steps that a search with the learned potential OrbMol-v2 found likeliest. Saddles have transition-state theory's rates, and bonds that break without one a ceiling, from rejoining at every collision. The rates are for 10 Pa of the vapour in 100 Pa of N2, and are forward ones alone, so less is lost where the products rejoin. Surfaces, chains and routes of several steps aren't counted, and can be far faster. Against 5 measured rates of silanes' and aluminium alkyls' eliminations at high pressure, the rates were off by a mean factor of 18.1 in ωB97M-V, 19.8 in PBE0-D3(BJ) and 86.0 in r²SCAN-D4. As free-energy barriers, in ωB97M-V, 8 differences between them of over 0.2 eV (0.68 on average) were 29% off, and 100% had the right sign. So ωB97M-V missed our pass mark (tenfold, with differences under 50% off and 85% right in sign). No transition metal's rate was checked, nor the slowing at low pressure. These rates aren't in the simulation.", "Rh(CH2CHCH2)3": {"fastest_at_400_°C": "Rh(CH2CHCH2)3 → Rh(CH2CHCH2)2 + CH2CHCH2", "doubts": ["Some of these results are doubtful; see the notes after them."], "log10 of a ceiling on the calculated channels' forward rate per second at 200, 300 and 400 °C": {"ωB97M-V": [-1.8, 1.6, 3.9], "PBE0-D3(BJ)": [-2.3, 1.6, 4.2], "r²SCAN-D4": [-3.0, 1.0, 3.7], "ωB97M(2)": [-7.4, -2.7, 0.6], "CCSD(T)": [-5.3, -1.0, 2.1]}, "notes_on_the_results": {"doubts": ["The total lacks Rh(CH2CHCH2)3 → RhH(CH2CHCH2)2 + CH2CCH2, which has no rate but may be faster.", "ωB97M-V's energy of Rh(CH2CHCH2)3 → Rh(CH2CHCH2)2 + CH2CHCH2 is 34 kJ/mol below CCSD(T)'s 261 (both electronic), so the main value is unsure.", "The energy of Rh(CH2CHCH2)3 → Rh(CH2CHCH2)2 + CH2CHCH2 by ωB97M(2) lies 51 kJ/mol outside the other functionals' 221 to 227 (all electronic). Either side may be wrong."]}}, "Al(CH3)3": {"fastest_at_400_°C": "Al(CH3)3 → Al(CH3)2 + CH3", "log10 of a ceiling on the calculated channels' forward rate per second at 200, 300 and 400 °C": {"ωB97M-V": [-21.6, -14.8, -9.9], "PBE0-D3(BJ)": [-18.9, -12.6, -8.1], "r²SCAN-D4": [-17.6, -11.4, -7.1], "ωB97M(2)": [-21.1, -14.3, -9.6], "CCSD(T)": [-20.3, -13.7, -9.0]}}}}, "simulated_growth": {"about": "Simulated every 25 °C. Growth is the metal's atoms a nm² in the last cycle, and counts from 0.15. It's unlimited, as in chemical vapour deposition, if it's over 30 or if a dose of the precursor by itself still deposits over a quarter as much after 200 to 1,900 s of it, on the shared steps, which lack any traps or routes that this cycle's add. That deposit may then still be changing, by tenfold or more. What one reactant deposits otherwise is named at about that share, and etching is a net loss of the metal. Such rates assume an endless supply of gas. Self-limited growth needn't be saturated, since the cycle may clear the residues that stop a reactant by itself. A window is where growth is self-limited, the metal's share of the deposit is within 9 at.% of the film's, the precursor doesn't go on depositing with its residues, and no foreign solid is named. One is named only if it's favoured at the end of every dose (in unlimited growth, of the precursor's), among the elements and the incomplete set of compounds, nearly all binary, that were calculated. The face also has to hold over one atom a nm² of each of its foreign elements, even if only in whole ligands, so a solid may be favoured within a window too. Of several, the one that gains most for each of its atoms is named, though another may be more stable. All four functionals put every checked deposition from a halide, a carbonyl or RuO4 too far uphill, by about half of its enthalpy's mean size, so a lack of growth, or etching, may be false even where they agree.", "doubt": "The precursor's carbon has no sink in the model's main runs, so any that stays shuts the face, and limits the growth by assumption. A lack of deposition by the precursor alone, or a window's upper end, is therefore no sign that it's stable. In the other limit, if its carbon can also become graphite with no barrier, which may be too easy, the precursor alone first goes on depositing at 325 °C in rev-vdW-DF2. Only bare C atoms and chains become graphite, so any other fragments can jam the face, and delay that by over 100 K.", "rev-vdW-DF2": {"outcomes": {"50 to 250 °C": "no growth of RhAl, with solid C favoured", "275 to 300 °C": "no growth of RhAl, with solid C favoured; the co-reactant by itself, from the clean face, goes on depositing its own metal", "325 to 475 °C": "the cycles deposit an excess of the co-reactant's metal, with solid C favoured; the co-reactant by itself, from the clean face, goes on depositing its own metal", "500 to 525 °C": "no growth of RhAl, with solid C favoured", "550 to 575 °C": "no growth of RhAl, with solid C favoured; the co-reactant by itself, from the clean face, goes on depositing its own metal", "600 to 650 °C": "the cycles deposit an excess of the co-reactant's metal, with solid C favoured; the co-reactant by itself, from the clean face, goes on depositing its own metal"}, "°C": [100, 150, 200, 250, 300, 350, 400], "Rh in a cycle": [0, 0, 0, 0, 0, 0, 0], "Al in a cycle": [0, 0, 0, 0.24, 0.42, 3.0, 13], "Rh from the precursor alone, with no sink for its carbon": [0, 0, 0, 0, 0, 0, 0], "Rh from the precursor alone, if its residues can form solids, and its carbon graphite, with no barrier": [0, 0, 0, 0, 0.087, 2.4, 26], "atoms from Al(CH3)3 alone, in one dose after a long exposure of the clean face": [0, 0, 0, 0.084, 0.56, 3.0, 13], "still_changing_in_the_last_cycle": "250 °C", "C left in broken ligands by its first dose": [7.3, 7.8, 9.5, 11, 11, 9.7, 8.5], "at_300_°C_where_the_cycles_give_no_growth": {"left_on_each_nm2": {"Al*": 16, "Al(CH3)*": 6.0, "CH2CCH*": 2.2, "C2*": 1.8}, "most_limiting_step": "Rh(CH2CHCH2)3* → Rh(CH2CHCH2)2(CH2CHCH)* + H*, in the dose and purge of Rh(CH2CHCH2)3. Its barrier on the bare face is 0.57 eV. Made ten times faster both ways, it raises the growth a few cycles later from 0.00032 to 0.0028, the most of 28 tried that pile up no residue. Over the last 20 of 200 more cycles the mean growth is 0.0028 with that haste, and 0.00032 without."}}, "r²SCAN+rVV10": {"outcomes": {"50 to 275 °C": "no growth of RhAl, with solid C favoured", "300 to 350 °C": "no growth of RhAl, with solid C favoured; the co-reactant by itself, from the clean face, goes on depositing its own metal", "375 to 550 °C": "the cycles deposit an excess of the co-reactant's metal, with solid C favoured; the co-reactant by itself, from the clean face, goes on depositing its own metal", "575 to 625 °C": "no growth of RhAl, with solid C favoured; the co-reactant by itself, from the clean face, goes on depositing its own metal", "650 °C": "the cycles deposit an excess of the co-reactant's metal, with solid C favoured; the co-reactant by itself, from the clean face, goes on depositing its own metal"}, "°C": [100, 150, 200, 250, 300, 350, 400], "Rh in a cycle": [0, 0, 0, 0, 0, 0, 0], "Al in a cycle": [0, 0, 0, 0, 0, 0.64, 5.8], "Rh from the precursor alone, with no sink for its carbon": [0, 0, 0, 0, 0, 0, 0], "Rh from the precursor alone, if its residues can form solids, and its carbon graphite, with no barrier": [0, 0, 0, 0, 0, 0, 1.3], "atoms from Al(CH3)3 alone, in one dose after a long exposure of the clean face": [0, 0, 0, 0.025, 0.18, 1.3, 5.8], "still_changing_in_the_last_cycle": "350 to 375 and 575 to 600 °C", "C left in broken ligands by its first dose": [7.3, 7.4, 7.6, 8.2, 10, 12, 11], "at_350_°C_where_the_cycles_give_no_growth": {"left_on_each_nm2": {"Al*": 16, "Al(CH3)*": 7.1, "CH2CCH*": 3.4, "C2*": 0.61}}}, "optB88-vdW": {"outcomes": {"50 to 525 °C": "no growth of RhAl, with solid C favoured", "550 to 600 °C": "no growth of RhAl, with solid C favoured; the co-reactant by itself, from the clean face, goes on depositing its own metal", "625 to 650 °C": "the cycles deposit an excess of the co-reactant's metal, with solid C favoured; the co-reactant by itself, from the clean face, goes on depositing its own metal"}, "°C": [100, 150, 200, 250, 300, 350, 400], "Rh in a cycle": [0, 0, 0, 0, 0, 0, 0], "Al in a cycle": [0, 0, 0, 0, 0.071, 0.034, 0.017], "Rh from the precursor alone, with no sink for its carbon": [0, 0, 0, 0, 0, 0, 0], "Rh from the precursor alone, if its residues can form solids, and its carbon graphite, with no barrier": [0, 0, 0, 0, 0.39, 9.0, 45], "atoms from Al(CH3)3 alone, in one dose after a long exposure of the clean face": [0, 0, 0, 0.012, 0.062, 0.028, 0.028], "still_changing_in_the_last_cycle": "300 to 325, 375 and 500 °C", "C left in broken ligands by its first dose": [6.6, 8.2, 9.3, 11, 9.4, 8.7, 8.1], "at_400_°C_where_the_cycles_give_no_growth": {"left_on_each_nm2": {"Al*": 15, "Al(CH3)*": 6.0, "C2*": 5.2}, "most_limiting_step": "The face is still slowly filling with C, of which the doses remove less than they bring."}}, "RPBE": {"outcomes": {"50 to 550 °C": "no growth of RhAl, with solid C favoured", "575 to 625 °C": "no growth of RhAl, with solid C favoured; the co-reactant by itself, from the clean face, goes on depositing its own metal", "650 °C": "the cycles deposit an excess of the co-reactant's metal, with solid C favoured; the co-reactant by itself, from the clean face, goes on depositing its own metal"}, "°C": [100, 150, 200, 250, 300, 350, 400], "Rh in a cycle": [0, 0, 0, 0, 0, 0, 0], "Al in a cycle": [0, 0, 0, 0, 0.016, 0.018, 0.014], "Rh from the precursor alone, with no sink for its carbon": [0, 0, 0, 0, 0, 0, 0], "Rh from the precursor alone, if its residues can form solids, and its carbon graphite, with no barrier": [0, 0, 0, 0, 0, 0, 0], "still_changing_in_the_last_cycle": "275, 350 and 650 °C", "C left in broken ligands by its first dose": [0, 0, 0, 0, 0, 0, 0], "at_400_°C_where_the_cycles_give_no_growth": {"left_on_each_nm2": {"Al*": 14, "Al(CH3)*": 4.6, "C2*": 4.0}}}, "rev-vdW-DF2, if every adsorbate crowds every other": {"50 °C": "no growth of RhAl", "75 to 475 °C": "no growth of RhAl, with solid C favoured", "500 to 550 °C": "no growth of RhAl, with solid C favoured; the co-reactant by itself, from the clean face, goes on depositing its own metal", "575 to 650 °C": "no growth of RhAl, with solid C favoured"}}, "one_simulated_cycle": {"about": "Cycle 28 of rev-vdW-DF2's simulation at 400 °C, on each nm². Only the largest amounts are given.", "doses": [{"dose": "Rh(CH2CHCH2)3", "gases_given_off_less_taken_up": {"H2(g)": 0.013, "C2H2(g)": 0.0073}, "left_after_its_purge": {"Al*": 16, "Al(CH3)*": 5.9, "C2*": 4.0}, "change_in_solids": {}}, {"dose": "Al(CH3)3", "gases_given_off_less_taken_up": {"H2(g)": 38, "C2H2(g)": 19, "Al(CH3)3(g)": -13, "CH3(g)": 0.032, "CH4(g)": 0.027}, "left_after_its_purge": {"Al*": 16, "Al(CH3)*": 5.9, "C2*": 4.0}, "change_in_solids": {"Al(s)": 13}}]}, "simulated_window_up_to_400_°C": {"rev-vdW-DF2": "none", "r²SCAN+rVV10": "none", "optB88-vdW": "none", "RPBE": "none", "agreement": "No functional has one.", "rev-vdW-DF2, if every adsorbate crowds every other": "none"}}